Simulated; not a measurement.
{"material": "amorphous P₁₂Te₈₈", "family": "selector and phase-change alloys", "design": {"base": "Te", "second": "P", "second_percent": 12, "third": null, "third_percent": 0, "fourth": null, "fourth_percent": 0}, "nominal_atomic_percent": {"P": 12.0, "Te": 88.0}, "method": "One cell of this glass, which learned potentials quenched from the melt and DFT then relaxed. One cell's values scatter about the glass's. The melts were cooled under a load, which was chosen to bring six trial glasses near their measured densities. So fast a quench leaves more disorder than a real glass has, and the composition may really crystallise or unmix. VASP then calculated the cells in r²SCAN+rVV10 at one k-point, without spin. A cell counts as relaxed if no force is over 0.15 eV/Å. A learned potential proposes how the ions follow a strain or a field, and directions in which it slides are pinned. That can leave one cell's modulus a fifth too high. The moduli are Voigt's averages, an upper bound. Neighbours are counted within 0.4 Å of the sum of their covalent radii but not across four-membered rings, and their means are over the atoms. The mean bond length averages each kind of bond's median. The formation energy is from the elements' crystals and molecules, whose runs had their own cutoff and k-meshes, with no correction. The electrons' responses are plain r²SCAN's. The spectrum is of independent electrons on a finer mesh, with the empty bands raised by HSE06's shift. Tauc's line is fitted where α is 100,000 to 400,000 per cm. The index is at 1550 nm, from that spectrum alone. The index leaves out the defects' absorption, below the Tauc gap or under 0.25 eV in r²SCAN. A nearly gapless cell's index can be a fifth from the others'.", "check_against_measurements": {"summary": "Against measurements on chalcogenide films and glasses, this method's mean error, and its root-mean-square error in a change, were: density 3% low and 4% (32 cases, and 1 with no value); Young's modulus 14% low and 20% (32 cases); index 7% high and 11% (18 cases); dielectric constant κ 4% high and 24% (8 cases, and 2 with no value); Tauc gap 22% low and 29% (27 cases). Over amorphous materials of all sorts, they were 1% high and 2% for 50 bond lengths, and 1% high and 13% for 53 coordination numbers. Between like materials the Tauc gap did no better than predicting no change. There were too few cases to judge dielectric constant κ. No formation energy or thermal conductivity was compared.", "properties": {"density": {"bar": "met", "least_change_taken_as_resolved": "10%"}, "Young's modulus": {"bar": "missed, with an error in a change of 20%, against a bar of 13% and 44% for predicting no change", "least_change_taken_as_resolved": "22%"}, "refractive index": {"bar": "missed, with an error in a change of 11%, against a bar of 3.5% and 22% for predicting no change", "least_change_taken_as_resolved": "13%"}, "mean bond length": {"bar": "missed, with an error in a change of 2.7% among films, against a bar of 2% and 22% for predicting no change", "least_change_taken_as_resolved": "4%"}, "mean coordination number": {"bar": "missed, with an error in a change of 13% (15% among films), against a bar of 10% and 69% for predicting no change", "least_change_taken_as_resolved": "17%"}}, "failed": {"Tauc gap, between like materials": "an error in a change of 29%, against a bar of 9% and 24% for predicting no change"}}, "atoms_in_the_cell": {"P": 12, "Te": 88}, "density_g_per_cm3": 5.455, "youngs_modulus_gpa": 19.132, "mean_coordination": 2.22, "mean_bond_length_angstrom": 2.732, "formation_energy_ev_per_atom": 0.143, "refractive_index": 4.716, "tauc_gap_ev": 0.7, "bulk_modulus_gpa": 14.845, "shear_modulus_gpa": 7.443, "hse06_gap_between_levels_at_gamma_ev": 0.42, "failures": ["It gave no response to a field. Its gap in r²SCAN is under 0.25 eV, which is too narrow for a finite field."], "structure_from_the_learned_potential": {"cubic_cell_side_angstrom": 15.017, "positions_angstrom": {"P": [[11.851, 7.348, 3.994], [9.614, 7.739, 1.487], [11.277, 7.975, 6.023], [9.598, 10.061, 4.043], [10.044, 6.3, 3.15], [8.149, 8.784, 2.805], [2.902, 1.19, 0.354], [8.286, 7.108, 4.304], [11.451, 9.319, 3.055], [13.948, 12.2, 11.545], [3.159, 4.224, 13.311], [9.174, 8.584, 5.708]], "Te": [[10.245, 14.749, 1.111], [13.866, 14.958, 6.957], [0.59, 8.157, 6.433], [2.321, 9.812, 10.156], [9.568, 9.641, 9.729], [2.435, 13.447, 12.87], [5.632, 6.623, 1.554], [11.383, 2.191, 4.411], [14.208, 5.116, 13.231], [5.33, 3.014, 10.238], [2.802, 6.708, 13.785], [9.585, 3.118, 9.248], [0.649, 10.954, 12.866], [7.156, 3.161, 7.797], [2.887, 14.873, 9.101], [11.854, 11.995, 6.629], [4.813, 0.566, 1.897], [1.39, 10.863, 5.932], [8.694, 2.405, 12.408], [14.142, 8.917, 8.645], [0.192, 9.889, 2.043], [5.374, 14.566, 7.811], [0.025, 7.159, 1.82], [12.2, 14.85, 3.009], [8.232, 13.37, 2.612], [1.512, 15.009, 6.054], [11.553, 3.547, 1.004], [3.176, 10.05, 0.031], [14.241, 3.895, 1.692], [10.427, 0.57, 8.242], [12.515, 8.812, 11.853], [11.229, 5.706, 7.096], [0.091, 7.681, 12.459], [2.86, 3.676, 0.731], [3.1, 9.627, 3.954], [6.863, 9.188, 9.09], [3.859, 0.948, 13.062], [8.302, 1.634, 3.834], [11.717, 6.467, 9.735], [5.017, 6.415, 6.055], [10.431, 5.344, 13.219], [8.856, 13.158, 11.856], [0.237, 14.336, 11.275], [12.185, 12.844, 13.329], [12.546, 7.007, 0.404], [2.635, 6.356, 4.183], [2.281, 3.697, 5.017], [14.962, 5.698, 8.272], [6.09, 12.264, 10.289], [10.02, 12.346, 9.333], [7.982, 3.554, 1.704], [12.189, 9.606, 14.497], [12.273, 1.731, 13.913], [14.091, 13.063, 0.363], [4.029, 12.9, 1.255], [8.847, 10.801, 14.826], [7.224, 0.3, 11.221], [9.094, 6.096, 10.826], [5.882, 12.159, 4.482], [7.703, 12.415, 6.558], [13.869, 3.53, 4.489], [14.424, 2.597, 7.724], [1.081, 3.479, 12.039], [14.236, 11.662, 8.137], [13.112, 2.823, 10.243], [4.829, 7.299, 11.864], [5.449, 9.333, 1.534], [7.054, 9.308, 13.189], [3.738, 11.721, 8.743], [5.012, 11.163, 12.736], [7.265, 6.617, 8.064], [8.763, 3.903, 5.416], [7.069, 1.89, 14.723], [6.465, 5.165, 12.423], [5.465, 9.293, 5.428], [4.773, 0.215, 5.174], [8.036, 6.336, 14.885], [3.003, 2.633, 8.838], [1.429, 13.08, 2.565], [12.101, 0.276, 10.512], [1.002, 0.649, 3.36], [13.316, 10.68, 4.101], [9.725, 13.824, 5.296], [5.021, 3.069, 5.115], [7.008, 12.915, 0.042], [2.399, 5.897, 9.565], [3.492, 8.047, 8.23], [14.664, 0.781, 14.868]]}}, "structure_relaxed_by_dft": {"cubic_cell_side_angstrom": 15.228, "positions_angstrom": {"P": [[11.865, 7.454, 3.995], [9.652, 7.702, 1.49], [11.291, 8.123, 6.026], [9.65, 10.151, 3.891], [10.057, 6.351, 3.254], [8.195, 8.827, 2.768], [2.913, 1.23, 0.353], [8.327, 7.234, 4.396], [11.548, 9.376, 2.994], [14.286, 12.694, 11.356], [3.291, 4.252, 13.483], [9.247, 8.817, 5.665]], "Te": [[10.697, 0.09, 1.576], [13.924, 0.137, 6.848], [1.112, 8.745, 6.25], [2.183, 10.011, 10.719], [9.595, 9.81, 9.975], [2.48, 13.874, 13.072], [5.658, 6.642, 1.729], [11.131, 2.484, 4.851], [14.623, 5.252, 13.467], [5.659, 2.653, 10.521], [3.323, 6.757, 13.77], [9.746, 3.164, 9.162], [0.687, 11.311, 12.727], [7.289, 3.214, 7.919], [2.965, 15.128, 9.156], [12.768, 12.79, 6.996], [4.897, 0.638, 1.885], [1.385, 11.605, 6.079], [9.064, 2.578, 12.751], [13.789, 8.438, 8.77], [0.131, 9.749, 2.179], [5.459, 14.731, 7.933], [15.12, 7.038, 2.108], [12.529, 0.27, 3.684], [8.916, 13.437, 2.79], [1.345, 14.819, 6.021], [11.332, 3.444, 1.371], [2.978, 10.165, 0.124], [14.049, 3.639, 2.292], [10.827, 0.609, 8.531], [13.048, 8.821, 12.007], [10.789, 5.962, 7.185], [0.39, 7.772, 12.897], [2.578, 3.724, 0.596], [3.572, 9.427, 3.732], [6.864, 9.773, 9.212], [3.869, 1.078, 13.298], [8.384, 1.42, 3.861], [11.737, 6.801, 9.825], [4.721, 6.297, 6.174], [10.405, 5.592, 13.327], [8.966, 13.242, 12.313], [0.364, 14.868, 11.382], [12.467, 13.028, 13.076], [12.714, 6.868, 0.462], [2.77, 5.993, 4.16], [1.974, 3.331, 4.584], [14.982, 5.949, 8.1], [6.087, 12.567, 10.706], [10.169, 12.492, 9.819], [7.997, 3.412, 1.854], [12.393, 9.402, 14.689], [12.577, 2.127, 14.319], [14.038, 13.319, 0.104], [4.522, 13.197, 1.212], [8.933, 10.64, 15.072], [7.55, 0.403, 11.628], [8.915, 6.288, 11.075], [6.368, 12.103, 4.677], [8.159, 12.495, 6.825], [13.24, 4.37, 4.836], [0.321, 2.886, 7.516], [1.263, 3.853, 11.942], [15.018, 11.87, 8.349], [13.729, 3.298, 9.713], [4.901, 6.866, 11.263], [5.33, 9.403, 1.468], [6.848, 9.304, 13.561], [3.7, 11.841, 9.27], [5.09, 11.344, 13.079], [6.774, 7.006, 8.639], [8.079, 3.98, 5.205], [7.402, 1.702, 14.909], [6.65, 4.696, 12.146], [5.66, 9.484, 5.537], [4.849, 15.213, 5.242], [7.993, 6.374, 0.061], [2.778, 2.681, 8.862], [1.8, 12.84, 2.148], [12.654, 0.863, 10.643], [1.011, 15.201, 3.247], [13.466, 10.561, 4.131], [10.044, 14.113, 5.496], [4.717, 2.775, 5.045], [7.694, 13.101, 0.095], [2.084, 6.108, 9.669], [3.277, 8.106, 7.86], [14.802, 0.786, 15.14]]}}, "run_times": ["melt and quench on a learned NEP in LAMMPS, and an anneal on PET-MAD-S 1.6, 6 runs (100 atoms): 662 to 1,241 s each on 4 vCPUs (AMD EPYC, Intel Xeon).", "r²SCAN+rVV10 relaxation in VASP, 6 runs (100 atoms): 505 to 3,988 s each on 16 vCPUs (AMD EPYC, Intel Xeon).", "a step, with no result, 4 runs: 94 to 13,613 s each on 16 vCPUs (AMD EPYC, Intel Xeon).", "r²SCAN+rVV10 elastic constants in VASP, 6 runs (100 atoms): 1,492 to 2,613 s each on 16 vCPUs (AMD EPYC, Intel Xeon).", "HSE06 levels in VASP, 4 runs (100 atoms): 228 to 291 s each on 16 vCPUs (AMD EPYC).", "r²SCAN optical spectrum in VASP, 4 runs (100 atoms): 650 to 1,007 s each on 16 vCPUs (AMD EPYC, Intel Xeon)."]}